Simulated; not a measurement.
{"material": "amorphous Ge₄₄Ag₂₁Te₃₅", "nominal_atomic_percent": {"Ag": 21.0, "Ge": 44.0, "Te": 35.0}, "how_its_cells_were_made": "The learned potential PET-MAD-S 1.6 cooled 6 melts of about 100 atoms (starting temperature 1000 to 1100 K) at 7.5 to 8.5 K/ps, under 1 GPa and with its pressure corrected to DFT's, to 45% of their starting temperature, and then to 300 K in a few ps. VASP, in r²SCAN+rVV10 without spin, then relaxed each glass's atoms and volume at 0 K. The melts were cooled under a load, which was chosen to bring six trial glasses near their measured densities. So fast a quench leaves more disorder than a real glass has, and the composition may really crystallise or unmix.", "cell": "Number 1 of 6. One cell's values scatter about the glass's.", "atoms_in_the_cell": {"Ag": 20, "Ge": 43, "Te": 34}, "structure": {"method": "A learned potential's quench, last relaxed in r²SCAN+rVV10 by our DFT code.", "cubic_cell_side_angstrom": 13.654, "positions_angstrom": {"Ag": [[11.92, 8.11, 2.86], [1.84, 6.79, 10.47], [13.01, 6.26, 7.27], [13.65, 13.12, 6.46], [9.17, 8.84, 3.09], [1.97, 13.56, 3.75], [0.78, 11.06, 4.66], [1.04, 4.3, 4.7], [12.74, 5.16, 2.69], [8.48, 0.37, 9.52], [2.04, 6.91, 13.2], [1.49, 4.3, 12.07], [4.31, 1.72, 6.17], [1.99, 9.12, 8.76], [7.4, 9.86, 10.15], [9.63, 3.08, 3.37], [12.1, 1.72, 5.82], [5.4, 11.94, 0.57], [5.95, 5.43, 9.39], [10.72, 11.98, 7.66]], "Ge": [[2.58, 2.29, 13.27], [12.23, 9.11, 5.3], [6.58, 5.4, 2.01], [4.24, 7.45, 9.28], [8.05, 1.3, 4.45], [10.51, 5.51, 1.21], [10.28, 6.27, 8.07], [1.3, 5.1, 1.25], [8.4, 10.52, 0.23], [3.36, 2.01, 8.72], [5.53, 4.66, 13.5], [5.03, 1.99, 10.84], [13.47, 2.7, 1.95], [10.23, 6.39, 4.14], [0.05, 12.58, 13.14], [4.32, 6.75, 5.4], [4.1, 5.59, 11.63], [1.92, 9.32, 12.29], [6.81, 8.19, 6.03], [4.01, 8.75, 6.94], [4.98, 7.09, 2.98], [2.62, 5.76, 7.89], [2.16, 1.79, 2.06], [9.44, 6.04, 11.46], [1.57, 0.5, 9.67], [4.03, 9.47, 10.95], [5.56, 12.74, 3.07], [5.8, 11.07, 11.82], [12.76, 0.23, 10.1], [11.58, 9.4, 12.88], [3.04, 9.86, 4.86], [11.92, 0.51, 12.42], [13.02, 5.93, 11.29], [8.21, 12.1, 6.73], [11.34, 6.88, 12.85], [9.42, 13.54, 11.9], [0.9, 8.86, 6.32], [3.31, 8.88, 2.55], [7.76, 4.49, 12.38], [3.17, 10.53, 0.61], [1.75, 6.62, 5.66], [12.66, 11.46, 9.47], [13.49, 10.53, 11.75]], "Te": [[7.07, 0.9, 6.97], [5.28, 1.99, 13.55], [8.12, 13.23, 0.57], [11.12, 4.38, 10.1], [9.06, 4.09, 7.11], [5.01, 7.81, 12.88], [0.89, 7.76, 1.95], [9.71, 10.79, 11.42], [9.21, 3.17, 0.45], [11.66, 1.24, 3.09], [9.68, 8.45, 6.09], [1.45, 1.76, 5.82], [5.57, 1.74, 3.46], [1.53, 11.83, 8.4], [8.11, 12.21, 4.03], [5.79, 13.14, 10.14], [3.15, 4.2, 2.84], [11.73, 11.68, 5.0], [11.98, 4.64, 5.41], [1.04, 11.72, 1.83], [7.35, 3.13, 10.16], [6.42, 9.28, 3.58], [4.02, 12.29, 5.16], [6.24, 10.39, 7.59], [8.35, 7.09, 0.89], [11.0, 1.1, 8.36], [1.41, 3.76, 9.18], [8.09, 7.26, 9.55], [13.1, 7.91, 9.41], [4.86, 4.58, 6.85], [7.87, 4.89, 4.62], [10.94, 10.5, 1.55], [12.66, 2.92, 13.07], [2.37, 13.46, 12.14]]}}, "density": {"method": "The volume that VASP's r²SCAN+rVV10 gave after the learned potential's quench.", "known_error": "It was about 4% under the measured density in 32 chalcogenide glasses and films.", "g_per_cm3": 6.27}, "thermal_conductivity": {"method": "Calculated by the harmonic theory of Allen and Feldman, in r²SCAN+rVV10 without spin, by our plane-wave PAW DFT code. That relaxed the cell's atoms again at its volume, to 0.003 eV/Å, and found its force constants by perturbation theory, at 420 eV and Γ. They were interpolated to 4×4×4 wavevectors. The long-ranged forces of the Born charges are left out in this cell, where the filled and empty levels at that k-point, which may be a defect's, lie within 0.5 eV, and the levels there are smeared by 0.05 eV. A mode's diffusivity sums its couplings to the others by the heat flux, and we gave that sum's delta function a Gaussian's standard deviation of 0.35 meV, which is four spacings of the lower half of the modes. The modes have Bose–Einstein statistics, and the structure is frozen at every temperature. Anharmonicity, the long free paths of sound waves, any electrons' heat and a film's interfaces are left out.", "known_error": "It usually reads low, and it failed its check on changes. For about 35 chalcogenide glasses and films at room temperature, it gave a median of about 0.75 of the measured value, and 0.6 to 1.15 for eight in ten. Most bulk selenides read about 0.7, as did Ge₂Sb₂Te₅, the best-measured film, while one laboratory's films and two Te-rich glasses mostly read high. It followed the changes among bulk Ge–Ga–Se glasses, but among like tellurides it did worse than assuming none. Other temperatures are unchecked, and many such glasses soften or crystallise below 600 K.", "at_300_k_w_per_m_k": 0.202, "along_x_y_and_z_at_300_k_w_per_m_k": [0.203, 0.196, 0.207], "by_temperature_w_per_m_k": {"100 K": 0.185, "150 K": 0.195, "200 K": 0.199, "250 K": 0.201, "300 K": 0.202, "400 K": 0.203, "500 K": 0.204, "600 K": 0.204}}, "run_times": ["r²SCAN+rVV10 relaxation, perturbation theory and Allen–Feldman sums in our DFT code (97 atoms): 3,064 s on 16 vCPUs (AMD EPYC)."]}